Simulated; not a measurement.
{"material": "amorphous Si₂₉Sn₂₉In₂₆Zn₁₆ oxide", "nominal_atomic_percent": {"In": 9.59, "O": 63.1, "Si": 10.7, "Sn": 10.7, "Zn": 5.9}, "how_its_cells_were_made": "The learned potential PET-MAD-S 1.6 cooled 6 melts of about 103 atoms (starting temperature 3600 to 4200 K) at 79 to 93 K/ps, with its pressure corrected to DFT's, to 45% of their starting temperature, and then to 300 K in a few ps. VASP, in r²SCAN+rVV10 without spin, then relaxed each glass's atoms and volume at 0 K. Springs kept the hot anions from pairing. So fast a quench leaves more disorder than a real glass has, and the composition may really crystallise or unmix.", "cell": "Number 6 of 6. One cell's values scatter about the glass's.", "atoms_in_the_cell": {"In": 10, "O": 65, "Si": 11, "Sn": 11, "Zn": 6}, "structure": {"method": "A learned potential's quench, last relaxed in r²SCAN+rVV10 by our DFT code.", "cubic_cell_side_angstrom": 11.02, "positions_angstrom": {"In": [[5.48, 4.8, 2.63], [7.42, 8.12, 7.63], [5.78, 6.8, 0.08], [2.39, 3.08, 3.19], [2.59, 6.79, 2.09], [1.1, 2.43, 7.43], [3.34, 5.18, 5.44], [2.82, 10.82, 9.5], [8.73, 4.83, 8.08], [9.73, 2.63, 3.05]], "O": [[3.88, 11.0, 0.34], [6.21, 3.05, 4.64], [0.22, 3.37, 1.79], [1.53, 9.89, 8.24], [1.76, 6.8, 5.63], [2.66, 8.78, 1.01], [6.75, 5.06, 0.95], [3.36, 9.01, 5.31], [5.14, 8.82, 0.01], [10.56, 0.02, 4.47], [8.3, 10.74, 0.27], [9.84, 5.68, 6.42], [1.12, 0.18, 10.74], [1.44, 5.79, 0.6], [8.25, 1.5, 5.62], [4.62, 9.69, 2.54], [1.7, 8.16, 3.39], [4.75, 0.84, 4.22], [0.82, 9.25, 5.7], [6.34, 1.5, 0.87], [6.71, 9.58, 8.82], [8.52, 3.2, 1.31], [7.69, 6.45, 3.54], [10.19, 3.23, 7.88], [2.81, 5.7, 9.33], [5.48, 6.19, 9.2], [2.71, 1.84, 8.65], [6.28, 8.45, 4.21], [10.57, 0.62, 7.53], [2.06, 0.16, 3.59], [1.72, 0.94, 6.04], [4.4, 3.93, 8.13], [1.26, 3.56, 10.03], [4.0, 3.27, 10.56], [4.49, 6.33, 1.6], [7.67, 1.13, 8.8], [6.29, 10.17, 6.06], [4.11, 10.26, 7.96], [5.26, 1.7, 6.68], [7.5, 7.89, 0.73], [4.04, 6.24, 7.01], [0.16, 5.67, 9.32], [4.47, 3.08, 2.48], [3.59, 3.08, 5.06], [2.51, 5.14, 3.45], [0.07, 7.68, 7.98], [10.81, 10.5, 1.9], [5.26, 5.88, 4.4], [1.67, 4.37, 6.81], [7.13, 6.77, 6.12], [9.83, 9.39, 9.29], [2.42, 1.94, 1.43], [10.26, 6.41, 3.02], [8.09, 3.83, 9.95], [5.14, 1.42, 9.32], [10.3, 8.25, 0.57], [8.92, 9.24, 3.32], [8.75, 0.87, 2.81], [8.96, 9.19, 6.61], [9.29, 5.72, 0.52], [0.6, 2.35, 4.19], [8.42, 6.73, 8.92], [10.0, 1.51, 10.68], [7.64, 3.56, 6.9], [8.7, 3.82, 4.39]], "Si": [[4.23, 5.54, 8.43], [9.72, 10.66, 3.12], [1.53, 5.14, 10.12], [0.99, 0.78, 4.59], [1.88, 8.3, 4.99], [4.92, 2.12, 5.18], [4.12, 9.53, 1.04], [8.17, 4.51, 0.42], [7.66, 3.01, 5.37], [4.11, 2.64, 9.06], [6.52, 6.89, 4.64]], "Sn": [[4.44, 1.9, 0.89], [10.76, 9.63, 7.39], [0.63, 6.01, 7.1], [8.96, 1.73, 7.47], [8.88, 7.51, 2.05], [4.94, 9.93, 4.47], [0.82, 2.14, 0.28], [10.09, 7.38, 9.78], [7.96, 1.71, 10.84], [10.25, 10.41, 10.95], [5.86, 0.16, 7.86]], "Zn": [[6.95, 9.55, 10.76], [7.92, 9.57, 5.06], [10.9, 5.24, 1.64], [9.29, 5.73, 4.6], [2.66, 10.35, 6.71], [1.65, 9.87, 2.29]]}}, "density": {"method": "The volume that VASP's r²SCAN+rVV10 gave after the learned potential's quench.", "known_error": "It was 4% from the measured density (root mean square) in 45 oxide glasses and dense films.", "g_per_cm3": 5.21}, "thermal_conductivity": {"method": "Calculated by the harmonic theory of Allen and Feldman, in r²SCAN+rVV10 without spin, by our plane-wave PAW DFT code. That relaxed the cell's atoms again at its volume, to 0.003 eV/Å, and found its force constants by perturbation theory, at 500 eV and Γ. They were interpolated to 4×4×4 wavevectors, with the long-ranged forces of the Born charges. A mode's diffusivity sums its couplings to the others by the heat flux, and we gave that sum's delta function a Gaussian's standard deviation of 1.1 meV, which is four spacings of the lower half of the modes. The modes have Bose–Einstein statistics, and the structure is frozen at every temperature. Anharmonicity, the long free paths of sound waves, any electrons' heat and a film's interfaces are left out.", "known_error": "It usually reads low, and it failed its check on films. For about 55 bulk oxide glasses at room temperature, it gave a median 0.8 of the measured value, and 0.65 to 1.1 for eight in ten. About a quarter of those were measured as diffusivities, which we multiplied by our own heat capacities. For 19 oxide and nitride films the median was 0.8 too, but that range was 0.5 to 1.6, and it predicted the changes between one laboratory's films no better than assuming none. In–Zn and In–Ga–Zn oxides read 0.45 to 0.75, and no oxide of Hf or Zr could be checked. Other temperatures are nearly unchecked, and the cold values can be much lower still, as Si₃N₄'s was at 100 K.", "at_300_k_w_per_m_k": 0.665, "along_x_y_and_z_at_300_k_w_per_m_k": [0.673, 0.652, 0.67], "by_temperature_w_per_m_k": {"100 K": 0.405, "150 K": 0.515, "200 K": 0.585, "250 K": 0.632, "300 K": 0.665, "400 K": 0.707, "500 K": 0.732, "600 K": 0.747}}, "dielectric_response": {"method": "Perturbation theory in r²SCAN+rVV10 by our DFT code, on a shifted 2×2×2 mesh, with the ions' part from the harmonic modes at Γ. One soft mode can dominate that part in a cell.", "known_error": "These weren't themselves checked against measurements. In 356 oxide cells both constants were a median 2% above those of a method in VASP, whose static constant erred by about 25% against measured oxides. That one was 1.6 to 1.8 times too high for five of nine films with much La or Zr, and only 0.4 to 0.6 of the four highest measured constants, those of Nb₂O₅, SrTa₂O₆, LaLuO₃ and a bismuth borate.", "electronic_dielectric_constant": 3.54, "static_dielectric_constant": 10.9, "mean_born_charges_e": {"In": 3.25, "O": -1.91, "Si": 3.26, "Sn": 3.91, "Zn": 2.11}}, "run_times": ["r²SCAN+rVV10 relaxation, perturbation theory with a field and Allen–Feldman sums in our DFT code (103 atoms): 563 s on 16 vCPUs (AMD EPYC)."]}